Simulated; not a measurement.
{"formula": "KCe3Br8", "space_group": "C2/m", "property": "refractive index and optical absorption", "method": {"name": "r²SCAN+U by independent particles, moved to HSE06's gap, without excitons, local fields, phonons or spin–orbit coupling", "program": "dft", "known_error": "We have no test on magnets, and in our tests on 54 other crystals with direct gaps over 1.2 eV, it missed the refractive index measured below the gap by 3% on average."}, "notes": ["Spin–orbit coupling, which is left out, splits a partly filled f shell, and may change the gap and this spectrum markedly.", "The onsets share the error of HSE06's gap. We have no test on such magnets, and in our tests on 44 magnetic insulators of 3d metals HSE06 missed the measured gap by 0.7 eV on average.", "Coordinates of k are in the reciprocal axes of the conventional cell.", "The remaining notes are on the crystal's structure and ground state.", "An order of f orbitals can distort a crystal far more here than it really does.", "In our tests on UO₂, CeO₂ and CeF₃, the gap in r²SCAN+U was about 1 to 3 eV too narrow (against the measured gaps in Chen and Kaltsoyannis, J. Phys. Chem. C 126, 11426, 2022; Lukens et al., Chemical Science, 2023; and Itoh et al., Journal of Luminescence, 2009).", "r²SCAN+U can choose the wrong magnetic order, or give one to a crystal that really has none."], "caution": "Some of these results are doubtful; see the notes after them.", "structure": {"cell": {"a": 15.135, "b": 8.132, "c": 16.955, "beta": 108.75}, "sites": [["K", "2a", 0, 0, 0], ["K", "2d", 0, 0.5, 0.5], ["Ce", "4i", 0.238, 0, 0.2572], ["Ce", "8j", 0.0032, 0.2203, 0.7478], ["Br", "4i", 0.1287, 0, 0.8743], ["Br", "4i", 0.1358, 0, 0.3808], ["Br", "4i", 0.3694, 0, 0.1527], ["Br", "4i", 0.3946, 0, 0.6417], ["Br", "8j", 0.1218, 0.2575, 0.1486], ["Br", "8j", 0.1313, 0.2441, 0.6441]], "relaxed_in": "r²SCAN+U (U = 1 eV on Ce)", "starting_structure": "a calculated one from the Alexandria database"}, "values": {"refractive_index_at_long_wavelengths": 1.97, "electronic_permittivity": 3.87, "refractive_index_at_589_nm": 1.99, "refractive_index_at_589_nm_by_polarisation": {"along c": 1.8, "along b": 1.93, "perpendicular to the bc plane": 2.22}, "birefringence_at_long_wavelengths": 0.302, "birefringence_at_589_nm": 0.411, "abbe_number": null, "onset_of_direct_absorption_at_1_per_μm_eV": 1.1, "onset_above_band_gap_eV": 0.13, "onset_of_direct_absorption_at_10_per_μm_eV": 3.33, "direct_absorption_at_589_nm_per_μm": 3.0, "efficiency_of_an_ideal_solar_cell_0.5_μm_thick_by_direct_absorption_percent": 25.0}, "ground_state": {"method": "r²SCAN+U", "program": "dft", "energy_above_hull_meV_per_atom": 51, "magnetic_order": "ferromagnetic", "kind_of_order_is_decided_in_this_method": false}, "notes_on_the_results": {"notes": ["Every transition is moved up by 0.61 eV, which makes the least direct gap 1.10 eV, as in HSE06. The band gap in HSE06 is 0.96 eV, and without phonons nothing is absorbed between the two.", "The transition across r²SCAN+U's least direct gap, at a point near k = (0, 0.4, 0), is weak: its Kane energy 2|p|²/m is 0.03 eV, as a mean over polarisations. Several states lie at each end, and the Kane energy is summed over those at one end. The first transition at that point whose mean Kane energy is 1 eV or more lies 2.33 eV higher.", "Some polarisation reaches 1 per μm at 1.10 eV, and at 1.68 eV all of them do, a spread of 0.58 eV. The first polarisation lies along a and the last at 29° from c, 81° apart.", "Up to 8 eV, the mean ε₂, smoothed by 0.1 eV, has peaks of 1.5 at 1.4 eV, 0.79 at 2.3 eV, 1.7 at 3.5 eV and 2.9 at 6.8 eV.", "Light of 589 nm lies above the direct gap, so the index there is the real part of a complex one, which we haven't tested and which can change fast with the wavelength. The mean index rises by 0.0443 from 656 to 486 nm, for an Abbe number of 22.3, which doesn't count, since the crystal absorbs at or near those wavelengths.", "Sunlight (AM1.5G) offers 50.3 mA/cm² above the band gap of 0.96 eV, of which a film 500 nm thick on a mirror, with no reflection at its front, absorbs 40.5 by direct transitions. With only the radiative loss of a perfect absorber with that gap, a film's efficiency would be 25.0%. That is as uncertain as the absorption near the edge.", "The shift exceeds the gap that it corrects, so the strength of the absorption near the edge is uncertain. Where that absorption is strong, the index is uncertain too, even at long wavelengths. In a magnet one shift for all transitions is crude, and those within an ion's own shell, which colour many such crystals, are missing. r²SCAN+U misplaces the f levels of Ce, so the transitions from or to them are unreliable.", "The remaining notes are on the crystal's structure and ground state.", "The crystal's relaxation began in space group R-3m with 12 atoms in the primitive cell, and didn't keep that symmetry.", "The magnetic order is undecided, since an order that lay near or below parallel spins in rougher runs has no final run on this structure."]}, "run_times": {"this_property": ["HSE06 single point with band energies, 2 runs (24 atoms, 9 k-points, bands at 7 k-points, spin-polarised): 20 to 28 min each on 32 vCPUs (Intel Xeon).", "PBEsol+U single point, with its SCF unconverged (24 atoms, 3 k-points, spin-polarised): 5.1 min on 4 vCPUs (Intel Xeon).", "PBEsol+U single point, 2 runs (24 atoms, 3 k-points, spin-polarised): 60 s to 15 min each on 4 vCPUs (Intel Xeon).", "PBEsol+U search for the lowest filling of the orbitals (24 atoms, 3 k-points, spin-polarised, light settings): 2.2 min on 4 vCPUs (Intel Xeon).", "r²SCAN+U single point with independent-particle optics, with its SCF unconverged, 2 runs (24 atoms, 50 k-points, spin-polarised): 4.7 min (235 empty bands) and 14 min (1 k-point for the optics, 106 empty bands) on 16 vCPUs.", "r²SCAN+U single point with independent-particle optics, 2 runs (24 atoms, 50 k-points, spin-polarised): 8.7 min (1 k-point for the optics, 106 empty bands) and 76 min (235 empty bands, k·p interpolation between the k-points) on 16 vCPUs (Intel Xeon).", "Together these used 55 vCPU-hours."]}}